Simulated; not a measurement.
{"formula": "PrCu2Ge2", "space_group": "I4/mmm", "property": "Bader charges", "method": {"name": "r²SCAN, with Bader's analysis of the density", "program": "our DFT code", "known_error": "In our tests on ten compounds of lanthanides with 4f in the core, our DFT code's charge on the lanthanide was 0.03 to 0.08 e higher than VASP's, and no other element's differed by more."}, "notes": ["A Bader charge is not an oxidation state: in a salt it's usually smaller, and in an alloy it also counts how the atoms share the space.", "Our own script averages the atoms' charges, and gives any maximum of the density on a bond between two like atoms of a non-metal or metalloid to those atoms.", "Electrons between the atoms, as in an electride, count as an atom's unless the density has a maximum there.", "The remaining notes are on the crystal's structure and ground state.", "Pr is calculated as trivalent, with its 4f electrons held in the core, so their moment and levels are left out. Its PAW file is pslibrary's, regenerated with an added f projector that was set by agreement with VASP."], "caution": "The crystal's structure or ground state is in some doubt; see the notes after the results.", "values": {"mean_charges_e": {"Pr": 1.54, "Cu": -0.17, "Ge": -0.6}, "mean_basin_volumes_Å3": {"Pr": 20.3, "Cu": 14.4, "Ge": 19.6}}, "structure": {"cell": {"a": 4.166, "c": 10.171}, "sites": [["Pr", "2a", 0, 0, 0], ["Cu", "4d", 0, 0.5, 0.25], ["Ge", "4e", 0, 0, 0.3757]], "relaxed_in": "r²SCAN", "starting_structure": "a calculated one from the Materials Project"}, "ground_state": {"method": "r²SCAN", "program": "our DFT code", "energy_above_hull_meV_per_atom": 0, "magnetic_order_without_4f_moments": "none"}, "notes_on_the_results": {"notes": ["The remaining notes are on the crystal's structure and ground state.", "Learned potentials relaxed some other structures of this formula and put them higher, and DFT didn't calculate them, so one may still be lower."]}, "run_times": {"this_property": ["Our DFT code, r²SCAN single point with Bader charges (5 atoms, 972 k-points): 16 s on 4 vCPUs (AMD EPYC)."]}}